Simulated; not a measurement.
{"formula": "Sc4RhZn2Al", "space_group": "R-3m", "property": "electric field gradients and quadrupole couplings", "method": {"name": "r²SCAN", "program": "dft", "known_error": "In our tests on 74 crystals, 83 quadrupole couplings of various elements lay typically 10% from the measured ones, and within 25% four times in five, though small ones can be far off."}, "notes": ["The gradients are for atoms at rest. Vzz is the tensor's principal value of largest size. A coupling is the size of eQVzz/h, for the isotope's tabulated quadrupole moment Q (Stone, IAEA, INDC(NDS)-0833, 2021). A site's number counts its element's sites in the structure's order."], "caution": "Some of these results are doubtful; see the notes after them.", "structure": {"cell": {"a": 4.692, "c": 22.864}, "sites": [["Sc", "6c", 0, 0, 0.1195], ["Sc", "6c", 0, 0, 0.3709], ["Rh", "3a", 0, 0, 0], ["Zn", "6c", 0, 0, 0.2452], ["Al", "3b", 0, 0, 0.5]], "relaxed_in": "r²SCAN", "starting_structure": "a calculated one from the Alexandria database"}, "values": {"sites": {"Sc1": {"Vzz_1e21_V_per_m2": -1.07, "asymmetry": 0.0, "isotope": "45Sc", "quadrupole_coupling_size_MHz": 5.71, "highest_NQR_line_MHz": 1.22}, "Sc2": {"Vzz_1e21_V_per_m2": 1.15, "asymmetry": 0.0, "isotope": "45Sc", "quadrupole_coupling_size_MHz": 6.11, "highest_NQR_line_MHz": 1.31}, "Rh": {"Vzz_1e21_V_per_m2": 2.76, "asymmetry": 0.0}, "Zn": {"Vzz_1e21_V_per_m2": 0.72, "asymmetry": 0.0, "isotope": "67Zn", "quadrupole_coupling_size_MHz": 2.13, "highest_NQR_line_MHz": 0.638}, "Al": {"Vzz_1e21_V_per_m2": -0.79, "asymmetry": 0.0, "Vzz_axis": "along c (towards a neighbouring Sc)", "isotope": "27Al", "quadrupole_coupling_size_MHz": 2.8, "highest_NQR_line_MHz": 0.839}}}, "ground_state": {"method": "r²SCAN", "program": "dft", "energy_above_hull_meV_per_atom": 10, "magnetic_order": "none"}, "notes_on_the_results": {"notes": ["By Löwdin's projections, Al's p orbital along the axis of Vzz holds 1.04 electrons, and the two across it 1.00 each on average. These counts move charge from anions to cations, so they compare only between sites with like neighbours, and to about 0.03 electron. In our tests an imbalance of under 0.2 electron followed the gradient poorly.", "At Sc1, Sc2, Rh and Zn, a coarser mesh of k-points may change the gradient by up to a quarter, or by 0.04 × 10²¹ V/m² where it is small."]}, "run_times": {"this_property": ["r²SCAN single point with electric field gradients (8 atoms, 2,916 k-points): 15 s on 16 vCPUs (AMD EPYC).", "r²SCAN single point with electric field gradients (8 atoms, 1,372 k-points): 23 s on 4 vCPUs (AMD EPYC).", "r²SCAN single point (8 atoms, 784 k-points): 19 s on 4 vCPUs (AMD EPYC).", "Together these used 6.8 vCPU-minutes."]}}